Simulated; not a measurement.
{"step": "HCHO* → HCO* + H*", "covered_by": "CH*, 4 in the cell, or 3.9 a nm²", "face": "Ir(111)", "about": "Part of a network of reactions for the thermal atomic layer deposition of Ir on itself. The slab was cut from the crystal at rev-vdW-DF2's lattice (a = 3.859 Å), and is 11.1 Å thick, with its lowest 67% of atoms held. In rev-vdW-DF2's tests of this slab with Cl, CO and an adatom, a finer k-mesh than the energies' moved an energy of adsorption by up to 0.02 eV (1.0%), a wider cell (where the site was the same) by 0.05 eV (2.3%), and more held layers by 0.06 eV (2.9%), where the percentages are of those energies' mean size.", "method": "Plane-wave PAW DFT in our DFT code. rev-vdW-DF2 made the structures and vibrations, from starts that learned potentials proposed, and r²SCAN+rVV10, optB88-vdW and RPBE are single points on those structures. optB88-vdW is close kin to rev-vdW-DF2, so their agreement shows little. RPBE has no dispersion, so it binds large fragments too weakly, to the slab and to each other. A star marks what is adsorbed. Energies are electronic, with no zero-point energy unless they say so. PET-MAD ran with D3 dispersion. The slab is Ir96, with its lowest 64 atoms held, in a cell of 1.03 nm² by 27.5 Å, with a dipole correction. Its k-mesh is 2×2 shifted for structures and 3×3 shifted for energies, which are extrapolated from a Gaussian smearing of 0.2 eV. Each energy had a search for lower electronic states. rev-vdW-DF2's also tested for a magnet, and the other methods have spin only where it found one. In a bond or a structure the slab's atoms are marked (s) and the layer's (l), and z is from the slab's highest atom under the layer alone. Atoms count as bonded within 1.22 times the sum of their covalent radii plus 0.1 Å, and hollows of different stacking aren't told apart. Wavenumbers are with the slab held still, so by the reduced mass the stretch of a bond to one of its atoms is too low, by up to about half where that atom is much the lighter. The layer is held still too, so the stretch of a heavy atom's bond to one of its light atoms can be several times too low. The layer's copies are spectators, and whatever the equation names is added to them. Every structure has that same count, which stay whole on the slab but are arranged anew, and its energy is taken against the layer alone, as its own search arranged it, which needn't be the lowest way. What is added can squeeze the spectators into the rest of a small cell, which can cost more than on a wide face at this coverage. Only a metal atom that is added, bare or in a complex, may bond to spectators, and not if one of its ligands is their like. Any other bond to one counts as another species, and so as another step. Whether such a layer would form, or last at a process's temperature, isn't tested here. Each reactant and product is at its lowest found, in a cell of its own with the whole layer.", "the_layer_alone_in_rev-vdW-DF2": {"copies_by_their_bonds": {"C to 3 Ir": 4}}, "search": "The learned potential PET-MAD began 18 scans and 40 guesses with the bonds half made, tried tops in 64 further arrangements of the spectators, and refined the lowest. DFT tried 3 of its lowest paths, and a lower one may exist. Moves between sites, of the spectators too, are taken to be faster than the step.", "known_errors": ["Against 15 barriers of small molecules on Ru, Rh, Ir and NiAl, derived from measurements (three are those of functionals that match molecular beams, one of them RPBE), the mean absolute error was 0.41 eV (46% of the mean size) in rev-vdW-DF2, 0.50 (55%) in r²SCAN+rVV10, 0.35 (39%) in optB88-vdW and 0.16 (18%) in RPBE. On average rev-vdW-DF2 put the 7 from the gas 0.56 eV (77%) too low, the 5 splittings on the surface 0.29 eV (31%) too low and the 3 recombinations 0.28 eV (22%) too high. In rev-vdW-DF2, 29 differences between them of over 0.2 eV (0.87 on average) were 58% off, and 86% had the right sign. So rev-vdW-DF2 missed our pass mark (0.2 eV and 25%, with differences under 50% off and 85% right in sign). RPBE met it. Trends between faces are barely tested. No measured case had a halogen, a precursor or a large ligand, or was on Mo or a silicide.", "That check is of clean faces. Among spectators only two values were checked, water's binding among O on Ru and CO's barrier to burning among O on Rh (with 0.44 of a layer, against the measured 0.5), and the mean absolute error was 0.18 eV (20% of the mean size) in rev-vdW-DF2, 0.33 (37%) in r²SCAN+rVV10, 0.18 (21%) in optB88-vdW and 0.27 (30%) in RPBE. These are too few for a pass.", "A lower arrangement may exist. A fragment that is no step's reactant has seldom had such a start.", "Of 161 random states and tops on covered faces, a search twice as long from another seed found one lower by over 0.1 eV for 29 (18%), by 1.12 eV at most, and only a higher one for 25. It found one for 1 of the 2 that had none.", "In 14 random cases with no spin in the narrower cells, VASP's r²SCAN+rVV10 gave the saddles' heights over their two ends within 0.008 eV of this program's on average (1.0% of their mean size), and 0.04 eV at worst."], "outcome": "The top is a saddle that was converged on DFT's forces, with a negative curvature along its mode. DFT relaxations from its two sides gave the structures before and after it. Those could stop at 0.05 eV/Å, so either may be a shelf and no true minimum. The saddle's mode hardly changes the reacting C–H distance, so it's mainly another motion, such as a turn, a slide or an approach to the slab.", "top_above_the_reactants_eV": {"covered": {"rev-vdW-DF2": 0.13, "r²SCAN+rVV10": 0.11, "optB88-vdW": 0.17, "RPBE": 0.18, "range": "0.07 eV, 47% of their mean size (0.06 eV without RPBE)"}, "clean": {"rev-vdW-DF2": 0.18, "r²SCAN+rVV10": 0.21, "optB88-vdW": 0.2, "RPBE": 0.14}}, "top_above_the_free_molecule_eV": {"covered": {"rev-vdW-DF2": -0.73, "r²SCAN+rVV10": -0.97, "optB88-vdW": -0.66, "RPBE": 0.13, "range": "1.10 eV, 177% of their mean size (0.31 eV without RPBE)", "signs": "differ, but only by RPBE's"}, "clean": {"rev-vdW-DF2": -0.89, "r²SCAN+rVV10": -1.12, "optB88-vdW": -0.83, "RPBE": -0.12}}, "top_above_the_products_eV": {"covered": {"rev-vdW-DF2": 0.7, "r²SCAN+rVV10": 0.78, "optB88-vdW": 0.71, "RPBE": 0.74, "range": "0.08 eV, 11% of their mean size (0.08 eV without RPBE)"}, "clean": {"rev-vdW-DF2": 0.81, "r²SCAN+rVV10": 0.92, "optB88-vdW": 0.81, "RPBE": 0.83}}, "reaction_energy_eV": {"covered": {"rev-vdW-DF2": -0.57, "r²SCAN+rVV10": -0.67, "optB88-vdW": -0.53, "RPBE": -0.56, "range": "0.14 eV, 24% of their mean size (0.14 eV without RPBE)", "signs": "agree"}, "clean": {"rev-vdW-DF2": -0.62, "r²SCAN+rVV10": -0.71, "optB88-vdW": -0.61, "RPBE": -0.69}}, "rise_of_the_top_from_the_clean_face_eV": {"rev-vdW-DF2": 0.16, "r²SCAN+rVV10": 0.15, "optB88-vdW": 0.17, "RPBE": 0.25, "range": "0.10 eV, 55% of their mean size (0.02 eV without RPBE)", "signs": "agree"}, "rates": {"about": "By transition-state theory, at kT/h over the highest in free energy of the top and the two sides, with no tunnelling, diffusion or count of equivalent paths. Where two fragments meet, a constant is per site, and is to be multiplied by both coverages. The adsorbate's atoms vibrate harmonically on a rigid slab, with imaginary modes and those under 50 cm⁻¹ raised to that, which understates the entropy of what is loosely bound. They leave out the layer's own vibrations and the entropy of its arrangements.", "°C": [200, 300, 400], "forward": {"rev-vdW-DF2_zero_point_change_to_the_top_eV": -0.06, "rev-vdW-DF2_prefactor_over_the_top_at_300_°C_per_s": "3.2e+12", "log10_rate_constant_per_s": {"rev-vdW-DF2": [11.7, 11.9, 12.0], "r²SCAN+rVV10": [11.9, 12.0, 12.1], "optB88-vdW": [11.3, 11.5, 11.7], "RPBE": [11.2, 11.4, 11.6], "range": [0.7, 0.6, 0.5], "range_without_RPBE": [0.6, 0.5, 0.4]}}, "backward": {"rev-vdW-DF2_zero_point_change_to_the_top_eV": 0.05, "rev-vdW-DF2_prefactor_over_the_top_at_300_°C_per_s": "2.0e+12", "log10_rate_constant_per_s": {"rev-vdW-DF2": [4.3, 5.7, 6.6], "r²SCAN+rVV10": [3.5, 5.0, 6.1], "optB88-vdW": [4.2, 5.6, 6.6], "RPBE": [3.9, 5.3, 6.4], "range": [0.8, 0.7, 0.5], "range_without_RPBE": [0.8, 0.7, 0.5]}}, "from_the_gas": {"about": "Of an ideal gas that is trapped at every collision, and then either leaves or takes this step, on 15 sites a nm². It assumes a free way to where the path begins, which may be a ready hole in the layer, so the real chance may be orders of magnitude lower.", "collisions_per_site_and_s_at_10_Pa": [15000.0, 13000.0, 12000.0], "log10_chance_per_collision_if_the_way_in_is_free": {"rev-vdW-DF2": [0.0, 0.0, -0.1], "r²SCAN+rVV10": [0.0, 0.0, 0.0], "optB88-vdW": [0.0, -0.1, -0.3], "RPBE": [-6.4, -6.1, -5.8], "range": [6.4, 6.1, 5.8], "range_without_RPBE": [0.0, 0.1, 0.3]}}}, "in_rev-vdW-DF2": {"apart": {"HCHO*": "C to 1 Ir; O to 1 Ir", "HCO*": "C to 1 Ir; O to 1 Ir", "H*": "H to 1 Ir"}, "along_the_path": {"before": {"eV_against_the_top_on_the_structures_mesh": -0.09, "parting_C1–H3_Å": 1.11, "bonded": "C to 1 Ir; O to 1 Ir"}, "top": {"eV_against_the_top_on_the_structures_mesh": 0.0, "parting_C1–H3_Å": 1.16, "bonded": "C to 1 Ir; O to 1 Ir"}, "after": {"eV_against_the_top_on_the_structures_mesh": -0.43, "parting_C1–H3_Å": 2.35, "bonded": "C to 2 Ir; H to 1 Ir; O to 1 Ir"}}, "at_the_top": {"bonds_to_the_slab_Å": {"C1–Ir(s)": [2.16], "O4–Ir(s)": [2.03]}, "own_bonds_Å": {"C1–H2": 1.11, "C1–H3": 1.16, "C1–O4": 1.35}, "bader_charge_e": -0.42, "bader_charges_e": {"C1": 0.49, "H2": 0.05, "H3": -0.0, "O4": -0.95}, "work_function_eV": {"the_layer_alone": 4.89, "with_it": 4.82}, "wavenumbers_cm-1": "124i 221 267 404 477 639 1013 1103 1160 1348 2228 2906", "to_the_nearest_spectators_Å": ["C1–C(l) 2.89", "O4–C(l) 3.31", "O4–C(l) 3.55"], "structure_Å": "C1 0.00 0.00 1.95; H2 0.59 0.28 2.84; H3 -0.05 -1.16 1.92; O4 -1.25 0.52 1.94; Ir(s) 1.03 0.53 0.12; Ir(s) -1.65 0.57 -0.04; C(l) 2.49 1.30 1.28; C(l) -1.67 3.72 1.19; C(l) -4.36 -1.01 1.18"}}, "notes": ["On the clean face, the saddle's mode hardly changes the reacting C–H distance, so it's mainly another motion, such as a turn, a slide or an approach to the slab."], "doubts": ["The barrier to getting through the layer from the gas has no estimate here, and may be what limits this step.", "Some of these results are doubtful; see the notes after them."], "notes_on_the_results": {"doubts": ["In rev-vdW-DF2 1 of 3 starts of HCHO* on the clean face didn't stay as they were. The lowest of those became HCO* + H*, 0.55 eV below the given state, which may be short-lived."]}, "run_times": ["a search for a fragment's layers with the learned potential PET-MAD (136 atoms): 1,180 s on 16 vCPUs (AMD EPYC).", "anneals by molecular dynamics, and relaxations with a learned potential, and not DFT (104 atoms): 106 s on one shared H100.", "relaxations with a learned potential, and not DFT (104 atoms): 1 s on one shared H100.", "rev-vdW-DF2 relaxation of a slab in our DFT code, 4 runs (104 atoms): 71 to 98 s each on 16 vCPUs (AMD EPYC).", "rev-vdW-DF2 single point on a slab in our DFT code, with a search for lower electronic states, 3 runs (104 to 108 atoms): 42 to 642 s each on 16 vCPUs (AMD EPYC).", "a search for a fragment's poses with the learned potential PET-MAD (100 atoms): 155 s on 16 vCPUs (AMD EPYC).", "a search for a step's saddles with the learned potential PET-MAD, 2 runs (100 to 108 atoms): 637 to 2,031 s each on 16 vCPUs (AMD EPYC).", "a search for a fragment's poses among spectators with the learned potential PET-MAD (108 atoms): 878 s on 16 vCPUs (Intel Xeon).", "rev-vdW-DF2 search for a saddle and its ends in our DFT code, with the learned potential PET-MAD choosing the steps (108 atoms): 2,434 s on 16 vCPUs (Intel Xeon).", "r²SCAN+rVV10 single point on a slab in our DFT code, with a search for lower electronic states, 2 runs (104 to 108 atoms): 216 to 251 s each on 16 vCPUs (AMD EPYC).", "optB88-vdW single point on a slab in our DFT code, with a search for lower electronic states, 2 runs (104 to 108 atoms): 58 to 81 s each on 16 vCPUs (AMD EPYC).", "RPBE single point on a slab in our DFT code, with a search for lower electronic states, 2 runs (104 to 108 atoms): 54 to 108 s each on 16 vCPUs (AMD EPYC, Intel Xeon).", "rev-vdW-DF2 force constants of an adsorbate by finite differences in our DFT code (108 atoms): 1,255 s on 16 vCPUs (Intel Xeon)."]}